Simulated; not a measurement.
{"film": "Ir", "face": "Ir(111)", "precursor": "Ir(acac)3", "co_reactants": ["H2O2"], "abbreviations": {"Hacac": "acetylacetone (enol), C5H8O2", "acac": "acetylacetonate, C5H7O2"}, "about": "A calculated cycle of thermal atomic layer deposition (ALD), in growth on one face of the film itself, so it says nothing of nucleation on another material. Its values are calculated, and use a measurement only where they say so. The precursor and the process may never have been tried, and volatility wasn't calculated. * marks an adsorbed species, (g) a gas and (s) a solid. Formulas show which atoms are joined, and no multiple bonds.", "caveat": "In rev-vdW-DF2's tests of this slab with Cl, CO and an adatom, a finer k-mesh than the energies' moved an energy of adsorption by up to 0.02 eV (1.0%), a wider cell (where the site was the same) by 0.05 eV (2.3%), and more held layers by 0.06 eV (2.9%), where the percentages are of those energies' mean size.", "series": ["Thermal ALD on Ir(111) with H2O2, in which the metal's precursor changes", "Thermal ALD on Ir(111) from Ir(acac)3, in which the co-reactant changes", "Thermal ALD from Ir(acac)3 and H2O2, in which the film or its face changes"], "conditions": "Ir(acac)3 at 10 Pa for 2 s, then H2O2 at 100 Pa for 10 s, each followed by 5 s in vacuum.", "method": {"slab": "The slab was cut from the crystal at rev-vdW-DF2's lattice (a = 3.859 Å), and is 11.1 Å thick, with its lowest 67% of atoms held.", "dft": "Plane-wave PAW DFT in our DFT code. Each adsorbed fragment and each step was calculated alone on a slab about 11 to 14 Å wide. Learned potentials proposed poses and paths, and rev-vdW-DF2 gave the structures and the adsorbates' harmonic vibrations. r²SCAN+rVV10, optB88-vdW and RPBE are single points on those. optB88-vdW is close kin to rev-vdW-DF2, so their agreement shows little. RPBE has no dispersion, and can leave a molecule unbound on those structures, which acts as a false barrier to its landing, so its kinetics means little for bulky precursors.", "network": "The steps were listed by rule: the loss of each ligand, the scissions of small fragments, chosen transfers of H and of ligands, and the ways to volatile products. A step outside that list may be faster. A metal complex or silane that any of our cycles doses is taken only in the pose in which it lands, even where a step makes it on the face. Some have a form that is lower by 0.2 to about 2 eV, so such a step can be far too slow. A larger ligand breaks down only by the one or two routes that a rough search with the learned potential PET-MAD found easiest, and takes H in one order. That choice matters: for one Ru precursor, adding other cycles' carbon fragments cut the growth 7 to 600 times, and the precursor's own deposition thousands of times.", "rates": "Harmonic transition-state theory, on the adsorbates' own modes less a saddle's lowest, with those under 50 cm⁻¹ raised to that, and ideal gases with their full entropy. There's no tunnelling, and equivalent paths count once. Diffusion and a molecule's landing in its adsorbed state are assumed to have no barrier. An atom joins or leaves a solid, with no barrier, as a bare adatom. On a flat face a lone one usually lies well above the solid, so the last ligand may leave more easily at a real step or island. A metal atom can also do so with one of the face's O, as at a kink, and in a further run with one halogen. Either can give etching, which may or may not be real. Where DFT's layers of a compound film's own elements, or of Al or Zn, gather into islands, atoms also pass straight between those and the solids, which can speed etching as well as growth, though a step's values are a lone adatom's. Other atoms first have to leave theirs.", "simulation": "Our own mean-field rate equations, with 15 sites a nm² and nothing fitted to measurements, ran from the clean face for up to 100 cycles. Residues can go on building up for thousands, so even a growth that isn't marked as still changing may later fall, or stop. By-products never return, one with a metal, Si or B but no C or H leaves no faster than its vapour pressure in that functional allows (where it isn't also a reactant, and the calculated solids and 100 Pa of O2 can make it up; RPBE's is often many powers of ten above the others', and can give false etching), and the face keeps its structure. In a cycle, residues stay on top and block the face, and a solid that their chemical potentials favour is only noted. The precursor was also run by itself, on the steps that all its cycles on this face share, and once more with its metal's carbides, nitrides, oxides and phosphides free to grow and one atomic layer of the film within reach. Any carbon of its own can also become graphite, with no barrier, in a third such run, and in no other. In those three its own O, and its N except on a nitride, are crowded as its other fragments are. No other solid has a surface of its own, so the model can miss the growth of an oxide that ends a real window. The cycles ended sooner only where they repeated exactly, or were very slow to integrate. Any others are marked as still changing if their deposit varied by over 5% plus 0.005 atoms a nm² in the last 30, unless they swing. A swing's mean can depend on the time steps. Bare foreign adatoms that are under 1e-20 a site name no solid, unless the face also holds islands of them, or bare carbon chains.", "crowding": "A fragment's binding weakens as in DFT's layers of it, or of one with the same two or more atoms other than H, and steeply beyond the densest, which a small cell can make too sharp for a large ligand. Any other, and NH3, is raised by the layer's spreading pressure times its van der Waals footprint, and if it's volatile by at most its binding. Any attraction in DFT's layers is left out, unless single atoms gather into islands. A gas with a calculated vapour pressure counts as volatile above 1e-4 Pa, a sharp switch that can itself start or stop the growth. Only this cycle's own layers lend their curves, so another cycle on this face may crowd the same fragment differently. A molecule that may lie on top of the layer takes almost no room, so one that evaporates slowly can pile up past a layer. A metal complex's saddle is raised as its reactants are, and any other by the mean of its two sides. There are no hydrogen bonds between unlike species, so NH3 and H2O are hindered too much. In 5678 of our rev-vdW-DF2 calculations of a fragment or a saddle in a layer of another, made after this rule was chosen, the mean rise was 0.52 eV, and 0.80 eV by this rule, whose mean error was 0.50 eV (77% of the rises' mean size). 40% of those layers were of O, CO, Cl or F, and 75% on pure metals. A full layer can jam, since a step's products need their whole size in it, which can give a false lack of growth. Growth can be very sensitive to those sizes: making one residue 7% smaller cut one cycle's a hundredfold, and giving fragments that differ only in H their own sizes, in place of one, moved some onsets by over 200 K, in several functionals alike. The model also assumes that H crowds only H, that bare metal atoms crowd only each other, that a co-reactant's own O, N, halogen, Si, B, Al or Zn species crowd only each other (but for O beside a halide or oxide precursor), and that all the rest crowd each other. In DFT's layers those groups do crowd each other. The assumption stands in for a real layer's defects and for reactions on top of it, so the groups' amounts can add up to more than a real face holds. One further run has a single group. Where a layer was calculated in two cells, and its lone fragment binds more strongly in the wider one than in the narrower, that gain is left out, as is any smaller repulsion."}, "checks_against_measurements": ["This model missed our pass mark against published processes (70% of each outcome right, and temperatures within 50 K, better than guessing their median and 75% in order). So did an earlier version, whose cases guided its changes. It ran at its own doses, on flat faces, and is fitted to no case, but wasn't built blind to any. Growth counted, self-limited or not, at any temperature that the paper tried, unless one foreign solid stayed favoured. The figures are rev-vdW-DF2's. Its new cases are too few for a pass. Of 6 processes that grew the metal, it grew it in 3, but all of those are just old cases with one more dose. In 6 that grew an oxide or a nitride, it grew no metal, but nothing else either. For 7 precursors, its temperatures of decomposition were a mean 219 K from the published ones (42% of the absolute temperature; +162 K with its sign), or 120 K (23%; +40 K) if their carbon can become graphite, against 85 K for guessing their median. Many of the published ones are only upper bounds, and one is disputed. On the old cases, which are no test of the changes, it grew the metal in 19 of the 24 that did (RPBE in 4, and rev-vdW-DF2 in 2 if every adsorbate crowds every other), and wrongly in 3 of the 11 that didn't. It was off by 78 K (16%; +58 K) in 18 lowest reported temperatures of growth, against 47 K for guessing, and by 267 K (50%; +255 K) in 8 of decomposition, or 126 K (24%; +37 K) with graphite, against 86 K. Temperatures outside 50 to 650 °C count as those ends, and without graphite 9 of the 15 precursors didn't decompose below 650 °C. Most of the processes that grew the metal burn the ligands of Ru, Rh or Ir, and none confirms the model's growth from a chloride, or of a silicide or an aluminide.", "Against the tabulated enthalpies of 26 whole reactions of 12 precursors (halides, carbonyls and RuO₄), for each molecule of precursor, the mean absolute error was 1.57 eV (47% of the mean size) in rev-vdW-DF2, 1.59 (47%) in r²SCAN+rVV10, 1.94 (57%) in optB88-vdW and 1.76 (52%) in RPBE. Every one was too far uphill in every method, so the methods' spread doesn't show this error. VASP repeated three of them in all but RPBE, and was a further 0.05 to 0.36 eV uphill (2% to 13% of the error). In rev-vdW-DF2, 93 differences between them of over 0.3 eV (5.1 on average) were 15% off, and 95% had the right sign. So rev-vdW-DF2 missed our pass mark (0.5 eV and 15%). For 3 that burn two precursors' ligands, the mean absolute error was 5.53 eV (8.9% of the mean size) in rev-vdW-DF2, 4.46 (7.1%) in r²SCAN+rVV10, 5.67 (9.1%) in optB88-vdW and 4.88 (7.8%) in RPBE. So rev-vdW-DF2 missed our pass mark (the same).", "Against 15 barriers of small molecules on Ru, Rh, Ir and NiAl, derived from measurements (three are those of functionals that match molecular beams, one of them RPBE), the mean absolute error was 0.41 eV (46% of the mean size) in rev-vdW-DF2, 0.50 (55%) in r²SCAN+rVV10, 0.35 (39%) in optB88-vdW and 0.16 (18%) in RPBE. On average rev-vdW-DF2 put the 7 from the gas 0.56 eV (77%) too low, the 5 splittings on the surface 0.29 eV (31%) too low and the 3 recombinations 0.28 eV (22%) too high. In rev-vdW-DF2, 29 differences between them of over 0.2 eV (0.87 on average) were 58% off, and 86% had the right sign. So rev-vdW-DF2 missed our pass mark (0.2 eV and 25%, with differences under 50% off and 85% right in sign). RPBE met it. Trends between faces are barely tested. No measured case had a halogen, a precursor or a large ligand, or was on Mo or a silicide.", "Against 9 binding energies of H, O and small molecules on Ru, Rh and Ir, derived from measurements, the mean absolute error was 0.33 eV (29% of the mean size) in rev-vdW-DF2, 0.49 (43%) in r²SCAN+rVV10, 0.33 (29%) in optB88-vdW and 0.29 (25%) in RPBE. In rev-vdW-DF2, all of them were too strong. RPBE's error is mostly that of NH₃ and two alkanes, which it binds too weakly or not at all. In rev-vdW-DF2, 7 differences between them of over 0.2 eV (0.61 on average) were 25% off, and 100% had the right sign. So rev-vdW-DF2 missed our pass mark (0.2 eV and 25%, with differences under 50% off and 85% right in sign). Trends between faces are barely tested. No measured case had a halogen, a precursor or a large ligand, or was on Mo or a compound."], "this_network": {"fragments": 62, "steps": {"with a saddle": 121, "with no saddle on their lowest proposed path": 1, "with an estimated top": 4, "left out for want of a value": 2}, "layers": 11, "left_out": ["CH3CH* + O* → CH3C* + OH*", "OOH* → O2* + H*"]}, "how_steps_are_given": "Each functional's list is the reaction energy and the barrier (electronic, in eV), and log10 of the rate constant per second at 200, 300 and 400 °C. All are for the bare face, and count from reactants that lie apart, so crowding changes them. A rate is the constant times each reactant's coverage, and a landing's is for one site at its dose's pressure. The bonds and the prefactor are rev-vdW-DF2's, and the prefactor goes with the electronic barrier at 300 °C. The lists of fastest steps rank only scissions, chosen transfers and desorption, and not additions or most other reverse steps, which may be faster.", "cycle": {"simulation": "rev-vdW-DF2's at 275 °C", "outcome": "self-limited growth", "its last cycle's balance for each Ir atom, to two figures, without traces but with side reactions, which an endless supply of gas can make huge": "Ir(acac)3(g) + 36 H2O2(g) → Ir(s) + 15 CO2(g) + 0.11 CO(g) + 4.4 H2(g) + 2.9 O2(g) + 42 H2O(g)", "route": "One closed route along that cycle's net flows, for one unit of Ir. Others run beside it, so its net reaction needn't be the balance.", "net": {"reaction": "Ir(acac)3(g) + 69/2 H2O2(g) → Ir(s) + 15 CO2(g) + 45 H2O(g)", "electronic energy, and free energy at 200, 300 and 400 °C with each gas at 1 bar, in eV": {"rev-vdW-DF2": [-106.23, -123.19, -126.52, -129.77], "r²SCAN+rVV10": [-109.7, -126.66, -129.99, -133.24], "optB88-vdW": [-105.74, -122.7, -126.03, -129.28], "RPBE": [-110.4, -127.36, -130.69, -133.94]}, "agreement": "The functionals agree on the sign at 300 °C, where they differ by up to 4.66 eV, or 4% of its mean size.", "by_other_methods": {"about": "Enthalpy at 298 K, partly from measurement. The gases and the solid's free atoms are in each method, in Gaussians, with rev-vdW-DF2's vibrations. The atoms condense by their elements' measured enthalpies of sublimation (CRC Handbook, 2000), and a compound forms from its elements in rev-vdW-DF2. It has no spin–orbit coupling, whose lowering of a heavy atom would put deposition further downhill. No rate or simulation uses it. Against the tabulated enthalpies of 12 reductions of gaseous halides and oxides by H₂, the mean absolute error was 0.46 eV (20% of the mean size) in ωB97M-V, 0.55 (23%) in ωB97M(2) and 0.35 (15%) in CCSD(T). So ωB97M-V missed our pass mark (0.5 eV and 15%). On the 26 reactions by which the slabs' methods were checked, the mean absolute error was 0.72 eV (21% of the mean size) in ωB97M-V, 0.85 (25%) in ωB97M(2) and 0.32 (9.4%) in CCSD(T). On the 3 that burn ligands, the mean absolute error was 1.68 eV (2.7% of the mean size) in ωB97M-V, 1.68 (2.7%) in ωB97M(2) and 0.32 (2.1%) in CCSD(T) (on the 1 that gave a value). No scored case had Rh or Ir.", "enthalpy_at_25_°C_eV": {"ωB97M-V": -112.49, "ωB97M(2)": -113.94}}}, "doses": [{"dose": "Ir(acac)3", "sum": "Ir(acac)3(g) + 27/2 O* → Ir(s) + 6 CO2(g) + 15/2 H2O(g) + 6 CH* + 3 C*", "steps": [{"step": "Ir(acac)3(g) → Ir(acac)3*", "rev-vdW-DF2": [-2.22, 0.0, 3.6, 3.5, 3.5], "r²SCAN+rVV10": [-3.06, 0.0, 3.6, 3.5, 3.5], "optB88-vdW": [-2.22, 0.0, 3.6, 3.5, 3.5], "RPBE": [1.53, 1.53, -22.2, -19.4, -17.3]}, {"step": "Ir(acac)3* → Ir(CH3C(O)CC(CH3)O)(acac)2* + H*", "rev-vdW-DF2": [-0.91, 0.5, 9.5, 10.2, 10.7], "r²SCAN+rVV10": [-1.14, 0.5, 9.6, 10.3, 10.8], "optB88-vdW": [-0.9, 0.57, 8.8, 9.6, 10.2], "RPBE": [0.07, 0.55, 9.0, 9.8, 10.4], "bonds_at_the_saddle": "C–H 1.54 Å", "log10_prefactor": 14.6}, {"step": "Ir(CH3C(O)CC(CH3)O)(acac)2* → Ir(acac)2* + CH3C(O)CC(CH3)O*", "rev-vdW-DF2": [-0.49, 0.66, 6.4, 7.6, 8.5], "r²SCAN+rVV10": [-0.49, 0.75, 5.4, 6.8, 7.8], "optB88-vdW": [-0.45, 0.67, 6.3, 7.6, 8.4], "RPBE": [-1.0, 0.49, 8.2, 9.1, 9.8], "bonds_at_the_saddle": "Ir–O 3.27 Å", "log10_prefactor": 13.4}, {"step": "Ir(acac)2* → Ir(CH3C(O)CC(CH3)O)(acac)* + H*", "rev-vdW-DF2": [-0.8, 0.57, 8.1, 8.8, 9.3], "r²SCAN+rVV10": [-0.83, 0.56, 8.3, 8.9, 9.4], "optB88-vdW": [-0.54, 0.87, 5.0, 6.2, 7.1], "RPBE": [-0.56, 1.08, 2.8, 4.4, 5.5], "bonds_at_the_saddle": "C–H 1.50 Å", "log10_prefactor": 13.9}, {"step": "Ir(CH3C(O)CC(CH3)O)(acac)* → Ir(acac)* + CH3C(O)CC(CH3)O*", "rev-vdW-DF2": [0.24, 0.96, 4.0, 5.8, 7.1], "r²SCAN+rVV10": [0.2, 0.96, 4.0, 5.8, 7.1], "optB88-vdW": [0.21, 0.89, 4.7, 6.5, 7.6], "RPBE": [-0.28, 0.7, 6.8, 8.2, 9.1], "bonds_at_the_saddle": "Ir–O 2.69 Å", "log10_prefactor": 14.3}, {"step": "CH3C(O)CC(CH3)O* → CH3C(C)O* + CH3CO*", "times": "3", "rev-vdW-DF2": [-0.19, 0.73, 5.0, 6.3, 7.1], "r²SCAN+rVV10": [-0.17, 0.74, 4.9, 6.2, 7.1], "optB88-vdW": [-0.17, 0.83, 4.0, 5.4, 6.4], "RPBE": [-0.48, 0.88, 3.5, 5.0, 6.0], "bonds_at_the_saddle": "C–C 1.90 Å", "log10_prefactor": 12.7}, {"step": "CH3C(C)O* → CH3CO* + C*", "times": "3", "rev-vdW-DF2": [-0.16, 0.63, 5.1, 6.3, 7.0], "r²SCAN+rVV10": [-0.36, 0.52, 6.3, 7.2, 7.8], "optB88-vdW": [-0.11, 0.71, 4.3, 5.6, 6.5], "RPBE": [0.12, 0.95, 1.7, 3.4, 4.6], "bonds_at_the_saddle": "C–C 1.96 Å", "log10_prefactor": 11.8}, {"step": "Ir(acac)* + O* → IrO(acac)*", "rev-vdW-DF2": [0.09, 0.68, 6.9, 8.2, 9.2], "r²SCAN+rVV10": [0.17, 0.87, 4.8, 6.5, 7.7], "optB88-vdW": [-0.02, 0.58, 7.8, 9.0, 9.9], "RPBE": [-0.37, 0.0, 13.0, 13.1, 13.1], "bonds_at_the_saddle": "Ir–O 2.52 Å", "log10_prefactor": 14.2}, {"step": "IrO(acac)* → IrO* + acac*", "note": "Its top is the highest of several saddles.", "rev-vdW-DF2": [-0.57, 0.53, 7.4, 8.3, 9.0], "r²SCAN+rVV10": [-0.61, 0.53, 7.4, 8.3, 9.0], "optB88-vdW": [-0.43, 0.56, 7.0, 8.0, 8.7], "RPBE": [-0.21, 0.91, 3.4, 5.0, 6.2], "bonds_at_the_saddle": "Ir–O 2.07 Å", "log10_prefactor": 13.0}, {"step": "acac* → CH3C(O)CC(CH3)O* + H*", "rev-vdW-DF2": [-0.39, 0.5, 9.4, 10.2, 10.7], "r²SCAN+rVV10": [-0.48, 0.52, 9.2, 10.0, 10.5], "optB88-vdW": [-0.36, 0.51, 9.2, 10.0, 10.6], "RPBE": [-0.46, 0.32, 11.2, 11.7, 12.0], "bonds_at_the_saddle": "C–H 1.48 Å", "log10_prefactor": 14.5}, {"step": "IrO* → Ir(s) + O*, as at a kink, with no saddle by assumption", "reaction_energy_eV": {"rev-vdW-DF2": -0.83, "r²SCAN+rVV10": -0.92, "optB88-vdW": -0.75, "RPBE": -0.41}}, {"step": "CH3CO* + O* → CH3C(O)O*", "times": "6", "rev-vdW-DF2": [-0.36, 1.0, 1.7, 3.5, 4.8], "r²SCAN+rVV10": [-0.37, 1.04, 1.3, 3.2, 4.6], "optB88-vdW": [-0.38, 1.03, 1.4, 3.3, 4.6], "RPBE": [-0.57, 1.1, 0.6, 2.7, 4.1], "bonds_at_the_saddle": "C–O 1.69 Å", "log10_prefactor": 12.4}, {"step": "CH3C(O)O* → CH2C(O)O* + H*", "times": "6", "rev-vdW-DF2": [0.4, 1.3, -0.1, 2.1, 3.6], "r²SCAN+rVV10": [0.25, 1.21, 0.9, 2.9, 4.3], "optB88-vdW": [0.49, 1.42, -1.4, 1.0, 2.7], "RPBE": [0.81, 1.68, -4.1, -1.3, 0.8], "bonds_at_the_saddle": "C–H 1.44 Å", "log10_prefactor": 13.5}, {"step": "CH2C(O)O* → CHC(O)O* + H*", "times": "6", "rev-vdW-DF2": [0.13, 0.65, 7.8, 8.9, 9.6], "r²SCAN+rVV10": [0.24, 0.77, 6.6, 7.9, 8.8], "optB88-vdW": [0.16, 0.71, 7.3, 8.4, 9.2], "RPBE": [-0.07, 0.45, 10.0, 10.6, 11.1], "bonds_at_the_saddle": "C–H 1.48 Å", "log10_prefactor": 14.6}, {"step": "CHC(O)O* → CO2* + CH*", "times": "6", "rev-vdW-DF2": [-0.68, 0.59, 7.8, 8.8, 9.5], "r²SCAN+rVV10": [-0.68, 0.59, 7.8, 8.8, 9.6], "optB88-vdW": [-0.7, 0.65, 7.2, 8.3, 9.1], "RPBE": [-1.05, 0.65, 7.1, 8.3, 9.1], "bonds_at_the_saddle": "C–C 1.86 Å", "log10_prefactor": 14.0}, {"step": "CO2* → CO2(g)", "times": "6", "rev-vdW-DF2": [0.17, 0.17, 12.3, 12.5, 12.6], "r²SCAN+rVV10": [0.26, 0.26, 11.4, 11.7, 11.9], "optB88-vdW": [0.22, 0.22, 11.8, 12.0, 12.2], "RPBE": [-0.1, 0.0, 13.0, 13.1, 13.1], "log10_prefactor": 14.0}, {"step": "H* + O* → OH*", "times": "15", "rev-vdW-DF2": [0.26, 1.18, 1.0, 3.1, 4.6], "r²SCAN+rVV10": [0.29, 1.33, -0.6, 1.8, 3.5], "optB88-vdW": [0.25, 1.21, 0.7, 2.9, 4.4], "RPBE": [0.2, 1.17, 1.1, 3.2, 4.7], "bonds_at_the_saddle": "O–H 1.43 Å", "log10_prefactor": 13.5}, {"step": "2 OH* → H2O* + O*", "times": "15/2", "rev-vdW-DF2": [-0.49, 0.0, 13.0, 13.1, 13.1], "r²SCAN+rVV10": [-0.47, 0.0, 13.0, 13.1, 13.1], "optB88-vdW": [-0.48, 0.0, 13.0, 13.1, 13.1], "RPBE": [-0.58, 0.0, 13.0, 13.1, 13.1], "bonds_at_the_saddle": "O–H 1.23 Å, H–O 1.20 Å", "log10_prefactor": 13.1}, {"step": "H2O* → H2O(g)", "times": "15/2", "rev-vdW-DF2": [0.53, 0.53, 10.0, 10.8, 11.3], "r²SCAN+rVV10": [0.7, 0.7, 8.2, 9.3, 10.1], "optB88-vdW": [0.52, 0.52, 10.1, 10.9, 11.4], "RPBE": [0.08, 0.08, 13.0, 13.1, 13.1], "log10_prefactor": 15.5}]}, {"dose": "H2O2", "sum": "69/2 H2O2(g) + 6 CH* + 3 C* → 9 CO2(g) + 75/2 H2O(g) + 27/2 O*", "steps": [{"step": "H2O2(g) → H2O2*", "times": "69/2", "rev-vdW-DF2": [-0.66, 0.0, 5.1, 5.1, 5.1], "r²SCAN+rVV10": [-0.84, 0.0, 5.1, 5.1, 5.1], "optB88-vdW": [-0.66, 0.0, 5.1, 5.1, 5.1], "RPBE": [-0.08, 0.0, 2.8, 2.9, 2.9]}, {"step": "H2O2* → 2 OH*", "times": "69/2", "rev-vdW-DF2": [-2.38, 0.07, 12.1, 12.3, 12.4], "r²SCAN+rVV10": [-2.59, 0.11, 11.8, 12.0, 12.1], "optB88-vdW": [-2.38, 0.07, 12.2, 12.3, 12.4], "RPBE": [-2.07, 0.14, 11.4, 11.7, 11.8], "bonds_at_the_saddle": "O–O 1.58 Å", "log10_prefactor": 12.9}, {"step": "2 OH* → H2O* + O*", "times": "75/2", "values": "as above"}, {"step": "H2O* → H2O(g)", "times": "75/2", "values": "as above"}, {"step": "CH* + O* → HCO*", "times": "6", "rev-vdW-DF2": [0.29, 1.7, -4.9, -1.7, 0.5], "r²SCAN+rVV10": [0.35, 1.84, -6.3, -2.9, -0.5], "optB88-vdW": [0.21, 1.69, -4.7, -1.6, 0.6], "RPBE": [0.12, 1.67, -4.5, -1.4, 0.8], "bonds_at_the_saddle": "C–O 1.88 Å", "log10_prefactor": 13.2}, {"step": "HCO* → CO* + H*", "times": "6", "rev-vdW-DF2": [-1.07, 0.51, 8.8, 9.6, 10.2], "r²SCAN+rVV10": [-1.16, 0.61, 7.7, 8.8, 9.5], "optB88-vdW": [-1.07, 0.5, 8.9, 9.7, 10.3], "RPBE": [-1.24, 0.36, 10.4, 10.9, 11.3], "bonds_at_the_saddle": "C–H 1.18 Å", "log10_prefactor": 14.1}, {"step": "C* + O* → CO*", "times": "3", "rev-vdW-DF2": [-1.25, 1.87, -6.5, -3.0, -0.6], "r²SCAN+rVV10": [-1.18, 2.06, -8.5, -4.7, -2.0], "optB88-vdW": [-1.36, 1.87, -6.5, -3.0, -0.6], "RPBE": [-1.66, 1.83, -6.0, -2.6, -0.3], "bonds_at_the_saddle": "C–O 1.82 Å", "log10_prefactor": 13.4}, {"step": "CO* + O* → CO2*", "times": "9", "rev-vdW-DF2": [0.8, 1.28, -0.9, 1.5, 3.2], "r²SCAN+rVV10": [0.99, 1.42, -2.3, 0.4, 2.2], "optB88-vdW": [0.75, 1.3, -1.0, 1.4, 3.0], "RPBE": [0.36, 1.35, -1.5, 1.0, 2.7], "bonds_at_the_saddle": "O–C 1.76 Å", "log10_prefactor": 12.8}, {"step": "CO2* → CO2(g)", "times": "9", "values": "as above"}, {"step": "H* + O* → OH*", "times": "6", "values": "as above"}]}]}, "competing_reactions": {"fastest_steps_of_each_reactant_and_ligand": {"Ir(acac)3*": [{"step": "Ir(acac)3* → Ir(CH3C(O)CC(CH3)O)(acac)2* + H*", "values": "as above"}, {"step": "Ir(acac)3* → Ir(acac)3(g)", "rev-vdW-DF2": [2.22, 2.22, -1.2, 3.0, 5.9], "r²SCAN+rVV10": [3.06, 3.06, -10.1, -4.4, -0.3], "optB88-vdW": [2.22, 2.22, -1.2, 3.0, 5.9], "RPBE": [-1.53, 0.0, 13.0, 13.1, 13.1], "log10_prefactor": 22.5}, {"step": "Ir(acac)3* + O* → Ir(CH3C(O)CC(CH3)O)(acac)2* + OH*", "rev-vdW-DF2": [-0.65, 1.43, -0.5, 2.1, 3.8], "r²SCAN+rVV10": [-0.84, 1.59, -2.2, 0.6, 2.6], "optB88-vdW": [-0.65, 1.37, 0.1, 2.5, 4.2], "RPBE": [0.27, 1.17, 2.3, 4.3, 5.7], "bonds_at_the_saddle": "C–H 1.41 Å, H–O 1.22 Å", "log10_prefactor": 14.6}], "H2O2*": [{"step": "acac* + H2O2* → Hacac* + OOH*", "rev-vdW-DF2": [0.07, 0.07, 12.2, 12.4, 12.6], "r²SCAN+rVV10": [0.06, 0.06, 12.2, 12.5, 12.6], "optB88-vdW": [0.05, 0.05, 12.3, 12.6, 12.7], "RPBE": [0.15, 0.15, 11.3, 11.5, 11.5], "bonds_at_the_saddle": "O–H 1.23 Å, O–H 1.24 Å", "log10_prefactor": 13.0}, {"step": "H2O2* → 2 OH*", "values": "as above"}, {"step": "H2O2* → H2O2(g)", "rev-vdW-DF2": [0.66, 0.66, 9.1, 10.2, 10.9], "r²SCAN+rVV10": [0.84, 0.84, 7.1, 8.6, 9.5], "optB88-vdW": [0.66, 0.66, 9.0, 10.1, 10.9], "RPBE": [0.08, 0.08, 13.0, 13.1, 13.1], "log10_prefactor": 16.0}], "acac*": [{"step": "acac* + H2O2* → Hacac* + OOH*", "values": "as above"}, {"step": "acac* → CH3C(O)CC(CH3)O* + H*", "values": "as above"}, {"step": "acac* → CH3C(CH)O* + CH3CO*", "rev-vdW-DF2": [-0.71, 0.39, 9.1, 9.8, 10.3], "r²SCAN+rVV10": [-0.8, 0.41, 9.0, 9.7, 10.2], "optB88-vdW": [-0.7, 0.37, 9.3, 10.0, 10.4], "RPBE": [-0.94, 0.36, 9.5, 10.1, 10.6], "bonds_at_the_saddle": "C–C 2.10 Å", "log10_prefactor": 13.2}]}, "the_precursor_alone": {"about": "One dose and purge of the precursor on the clean face at 400 °C, in rev-vdW-DF2's simulation.", "gases_given_off_less_taken_up_per_nm2": {"H2(g)": 4.9, "CO(g)": 2.9, "Ir(acac)3(g)": -0.48}, "left_on_each_nm2": {"C*": 4.0, "CH*": 0.16}, "one_of_its_routes": "Ir(acac)3(g) → Ir(s) + 6 CO(g) + 21/2 H2(g) + 9 C*", "steps": [{"step": "Ir(acac)3(g) → Ir(acac)3*", "values": "as above"}, {"step": "Ir(acac)3* → Ir(CH3C(O)CC(CH3)O)(acac)2* + H*", "values": "as above"}, {"step": "Ir(CH3C(O)CC(CH3)O)(acac)2* → Ir(acac)2* + CH3C(O)CC(CH3)O*", "values": "as above"}, {"step": "Ir(acac)2* → Ir(CH3C(O)CC(CH3)O)(acac)* + H*", "values": "as above"}, {"step": "Ir(CH3C(O)CC(CH3)O)(acac)* → Ir(acac)* + CH3C(O)CC(CH3)O*", "values": "as above"}, {"step": "Ir(acac)* → Ir(CH3C(O)CC(CH3)O)* + H*", "rev-vdW-DF2": [-0.18, 0.9, 5.1, 6.5, 7.6], "r²SCAN+rVV10": [-0.25, 0.91, 4.9, 6.4, 7.5], "optB88-vdW": [-0.1, 0.95, 4.4, 6.0, 7.2], "RPBE": [0.08, 1.09, 3.0, 4.9, 6.1], "bonds_at_the_saddle": "C–H 1.50 Å", "log10_prefactor": 14.4}, {"step": "Ir(CH3C(O)CC(CH3)O)* → Ir* + CH3C(O)CC(CH3)O*", "rev-vdW-DF2": [0.32, 0.93, 3.7, 5.5, 6.7], "r²SCAN+rVV10": [0.33, 0.97, 3.3, 5.1, 6.4], "optB88-vdW": [0.27, 0.83, 4.8, 6.3, 7.4], "RPBE": [0.18, 0.78, 5.3, 6.7, 7.8], "bonds_at_the_saddle": "Ir–O 2.68 Å", "log10_prefactor": 13.6}, {"step": "CH3C(O)CC(CH3)O* → CH3C(C)O* + CH3CO*", "times": "3", "values": "as above"}, {"step": "CH3C(C)O* → CH3CO* + C*", "times": "3", "values": "as above"}, {"step": "CH3CO* → CH2CO* + H*", "times": "6", "rev-vdW-DF2": [0.23, 0.95, 3.2, 4.7, 5.8], "r²SCAN+rVV10": [0.11, 0.88, 3.9, 5.4, 6.4], "optB88-vdW": [0.33, 1.08, 1.8, 3.5, 4.8], "RPBE": [0.49, 1.19, 0.6, 2.6, 4.0], "bonds_at_the_saddle": "C–H 1.48 Å", "log10_prefactor": 13.1}, {"step": "CH2CO* → CHCO* + H*", "times": "6", "rev-vdW-DF2": [-0.23, 0.38, 10.8, 11.3, 11.7], "r²SCAN+rVV10": [-0.17, 0.45, 10.1, 10.7, 11.2], "optB88-vdW": [-0.22, 0.42, 10.3, 10.9, 11.4], "RPBE": [-0.35, 0.26, 12.1, 12.4, 12.6], "bonds_at_the_saddle": "C–H 1.43 Å", "log10_prefactor": 14.7}, {"step": "CHCO* → CO* + CH*", "times": "6", "rev-vdW-DF2": [-1.31, 0.41, 9.4, 10.1, 10.6], "r²SCAN+rVV10": [-1.49, 0.37, 9.9, 10.5, 10.9], "optB88-vdW": [-1.3, 0.44, 9.2, 9.9, 10.4], "RPBE": [-1.37, 0.39, 9.6, 10.3, 10.8], "bonds_at_the_saddle": "C–C 1.66 Å", "log10_prefactor": 13.7}, {"step": "CO* → CO(g)", "times": "6", "rev-vdW-DF2": [2.18, 2.18, -6.5, -2.7, 0.0], "r²SCAN+rVV10": [2.43, 2.43, -9.2, -4.8, -1.8], "optB88-vdW": [2.13, 2.13, -6.0, -2.3, 0.4], "RPBE": [1.8, 1.8, -2.5, 0.7, 2.9], "log10_prefactor": 16.5}, {"step": "CH* → C* + H*", "times": "6", "rev-vdW-DF2": [0.47, 1.1, 2.6, 4.5, 5.8], "r²SCAN+rVV10": [0.37, 1.05, 3.2, 4.9, 6.2], "optB88-vdW": [0.5, 1.17, 1.9, 3.9, 5.3], "RPBE": [0.54, 1.17, 1.9, 3.9, 5.3], "bonds_at_the_saddle": "C–H 1.53 Å", "log10_prefactor": 14.2}, {"step": "2 H* → H2*", "times": "21/2", "rev-vdW-DF2": [0.96, 1.01, 4.0, 6.0, 7.3], "r²SCAN+rVV10": [1.18, 1.19, 2.2, 4.4, 6.0], "optB88-vdW": [0.88, 0.95, 4.7, 6.5, 7.8], "RPBE": [0.77, 0.93, 4.9, 6.7, 7.9], "bonds_at_the_saddle": "H–H 0.76 Å", "log10_prefactor": 14.9}, {"step": "H2* → H2(g)", "times": "21/2", "rev-vdW-DF2": [0.05, 0.05, 11.1, 11.0, 11.0], "r²SCAN+rVV10": [0.06, 0.06, 11.0, 10.9, 10.9], "optB88-vdW": [0.06, 0.06, 11.0, 10.9, 10.9], "RPBE": [-0.02, 0.0, 11.8, 11.6, 11.5], "log10_prefactor": 11.4}, {"step": "Ir* → Ir(s)", "reaction_energy_eV": {"rev-vdW-DF2": -1.83, "r²SCAN+rVV10": -1.93, "optB88-vdW": -1.73, "RPBE": -1.72}}]}, "by_thermodynamics": {"about": "Each reactant's most favourable overall reaction by itself or with the film, whatever its rate, among the calculated solids and this network's gases, by rev-vdW-DF2's free energy at 300 °C.", "Ir(acac)3": {"reaction": "Ir(acac)3(g) → Ir(s) + 27/4 C(s) + 3 CO2(g) + 21/4 CH4(g)", "electronic energy, and free energy at 200, 300 and 400 °C with each gas at 1 bar, in eV": {"rev-vdW-DF2": [-4.68, -9.81, -10.78, -11.72], "r²SCAN+rVV10": [-4.52, -9.65, -10.61, -11.55], "optB88-vdW": [-4.56, -9.69, -10.65, -11.59], "RPBE": [-5.51, -10.64, -11.61, -12.55]}, "agreement": "The functionals agree on the sign at 300 °C, where they differ by up to 1.00 eV, or 9% of its mean size."}, "H2O2": {"reaction": "1/2 Ir(s) + H2O2(g) → 1/2 IrO2(s) + H2O(g)", "electronic energy, and free energy at 200, 300 and 400 °C with each gas at 1 bar, in eV": {"rev-vdW-DF2": [-2.42, -2.28, -2.25, -2.22], "r²SCAN+rVV10": [-2.63, -2.5, -2.47, -2.43], "optB88-vdW": [-2.54, -2.4, -2.37, -2.34], "RPBE": [-2.03, -1.9, -1.87, -1.83]}, "agreement": "The functionals agree on the sign at 300 °C, where they differ by up to 0.60 eV, or 27% of its mean size."}}, "decomposition_in_the_gas": {"method": "Single points in Gaussian bases in our DFT code, on PBE0-D3(BJ) structures, for the single steps that a search with the learned potential OrbMol-v2 found likeliest. Saddles have transition-state theory's rates, and bonds that break without one a ceiling, from rejoining at every collision. The rates are for 10 Pa of the vapour in 100 Pa of N2, and are forward ones alone, so less is lost where the products rejoin. Surfaces, chains and routes of several steps aren't counted, and can be far faster. Against 5 measured rates of silanes' and aluminium alkyls' eliminations at high pressure, the rates were off by a mean factor of 18.1 in ωB97M-V, 19.8 in PBE0-D3(BJ) and 86.0 in r²SCAN-D4. As free-energy barriers, in ωB97M-V, 8 differences between them of over 0.2 eV (0.68 on average) were 29% off, and 100% had the right sign. So ωB97M-V missed our pass mark (tenfold, with differences under 50% off and 85% right in sign). No transition metal's rate was checked, nor the slowing at low pressure. These rates aren't in the simulation.", "Ir(acac)3": {"fastest_at_400_°C": "Ir(acac)3 → Ir(acac)2 + acac", "log10 of a ceiling on the calculated channels' forward rate per second at 200, 300 and 400 °C": {"ωB97M-V": [-12.3, -6.2, -2.0], "PBE0-D3(BJ)": [-11.5, -5.6, -1.4], "r²SCAN-D4": [-12.6, -6.5, -2.2], "ωB97M(2)": [-14.3, -7.9, -3.4]}}, "H2O2": {"fastest_at_400_°C": "H2O2 → 2 OH", "doubts": ["The total lacks H2O2 → H2 + O2, which has no rate but may be faster."], "log10 of a ceiling on the calculated channels' forward rate per second at 200, 300 and 400 °C": {"ωB97M-V": [-11.9, -8.1, -5.5], "PBE0-D3(BJ)": [-11.1, -7.5, -4.9], "r²SCAN-D4": [-10.5, -7.0, -4.5], "ωB97M(2)": [-12.1, -8.3, -5.6], "CCSD(T)": [-11.5, -7.8, -5.2]}}}}, "simulated_growth": {"about": "Simulated every 25 °C. Growth is the metal's atoms a nm² in the last cycle, and counts from 0.15. It's unlimited, as in chemical vapour deposition, if it's over 30 or if a dose of the precursor by itself still deposits over a quarter as much after 200 to 1,900 s of it, on the shared steps, which lack any traps or routes that this cycle's add. That deposit may then still be changing, by tenfold or more. What one reactant deposits otherwise is named at about that share, and etching is a net loss of the metal. Such rates assume an endless supply of gas. Self-limited growth needn't be saturated, since the cycle may clear the residues that stop a reactant by itself. A window is where growth is self-limited, the metal's share of the deposit is within 9 at.% of the film's, the precursor doesn't go on depositing with its residues, and no foreign solid is named. One is named only if it's favoured at the end of every dose (in unlimited growth, of the precursor's), among the elements and the incomplete set of compounds, nearly all binary, that were calculated. The face also has to hold over one atom a nm² of each of its foreign elements, even if only in whole ligands, so a solid may be favoured within a window too. Of several, the one that gains most for each of its atoms is named, though another may be more stable. All four functionals put every checked deposition from a halide, a carbonyl or RuO4 too far uphill, by about half of its enthalpy's mean size, so a lack of growth, or etching, may be false even where they agree.", "doubt": "The precursor's carbon has no sink in the model's main runs, so any that stays shuts the face, and limits the growth by assumption. A lack of deposition by the precursor alone, or a window's upper end, is therefore no sign that it's stable. In the other limit, if its carbon can also become graphite with no barrier, which may be too easy, the precursor alone first goes on depositing at 225 °C in rev-vdW-DF2. Only bare C atoms and chains become graphite, so any other fragments can jam the face, and delay that by over 100 K. IrO2 or IrO3 leaves as fast as its vapour pressure in the model allows at 325 to 600 and 650 °C in rev-vdW-DF2; 500 to 650 °C in r²SCAN+rVV10; 325 to 650 °C in optB88-vdW. That rate is an upper bound, and the pressure can be several powers of ten off, so any etching, onset or end of growth there is unsure. Up to 400 °C the film is etched as IrO3 in only some functionals (375 to 400 °C in rev-vdW-DF2; 400 °C in optB88-vdW; 100 to 400 °C in RPBE), so that may be their error. At 100 °C that gas's vapour pressure is about 1e-16 Pa in rev-vdW-DF2, 1e-25 Pa in r²SCAN+rVV10, 1e-17 Pa in optB88-vdW and 1e3 Pa in RPBE. Whether rev-vdW-DF2 has a window rests on which adsorbates are assumed to crowd each other.", "rev-vdW-DF2": {"outcomes": {"50 to 100 °C": "no growth of Ir, with solid C favoured", "125 °C": "no growth of Ir, with solid IrO2 favoured", "150 to 175 °C": "self-limited growth, with solid C favoured", "200 to 325 °C": "self-limited growth", "350 °C": "no growth of Ir", "375 to 650 °C": "etching"}, "°C": [100, 150, 200, 250, 300, 350, 400], "Ir in a cycle": [0, 0.26, 0.95, 0.86, 0.73, 0.11, -6.3], "Ir from the precursor alone, with no sink for its carbon": [0, 0, 0, 0, 0, 0, 0], "Ir from the precursor alone, if its residues can form solids, and its carbon graphite, with no barrier": [0, 0, 0.04, 0.46, 3.3, 21, 100], "C left in broken ligands by its first dose": [14, 13, 11, 7.3, 5.6, 4.8, 4.3], "at_125_°C_where_the_cycles_give_no_growth": {"left_on_each_nm2": {"O*": 10, "CH3C(O)O*": 6.1}, "most_limiting_step": "CH3C(O)O* → CH2C(O)O* + H*, in the dose and purge of H2O2. Its barrier on the bare face is 1.30 eV. Made ten times faster both ways, it raises the growth a few cycles later from 0.045 to 0.31, the most of 32 tried that pile up no residue. Over the last 20 of 200 more cycles the mean growth is 0.31 with that haste, and 0.045 without."}}, "r²SCAN+rVV10": {"outcomes": {"50 to 75 °C": "no growth of Ir, with solid C favoured", "100 °C": "no growth of Ir, with solid IrO2 favoured", "125 to 150 °C": "self-limited growth, with solid C favoured", "175 to 525 °C": "self-limited growth", "550 °C": "no growth of Ir", "575 to 650 °C": "etching"}, "°C": [100, 150, 200, 250, 300, 350, 400], "Ir in a cycle": [0, 0.81, 0.96, 0.94, 0.99, 1.0, 0.9], "Ir from the precursor alone, with no sink for its carbon": [0, 0, 0, 0, 0, 0, 0], "Ir from the precursor alone, if its residues can form solids, and its carbon graphite, with no barrier": [0, 0, 0.011, 0.15, 1.3, 10, 66], "C left in broken ligands by its first dose": [14, 14, 11, 8.3, 7.1, 7.4, 6.6], "at_100_°C_where_the_cycles_give_no_growth": {"left_on_each_nm2": {"O*": 12, "CH3C(O)O*": 2.6, "IrO(acac)*": 1.7}, "most_limiting_step": "CH3C(O)O* → CH2C(O)O* + H*, in the dose and purge of H2O2. Its barrier on the bare face is 1.21 eV. Made ten times faster both ways, it raises the growth a few cycles later from 0.00044 to 0.2, the most of 2 tried that pile up no residue. Over the last 20 of 200 more cycles the mean growth is 0.2 with that haste, and 2.8e-06 without."}}, "optB88-vdW": {"outcomes": {"50 to 75 °C": "no growth of Ir, with solid C favoured", "100 to 175 °C": "no growth of Ir, with solid IrO2 favoured", "200 to 225 °C": "self-limited growth, with solid C favoured", "250 to 350 °C": "self-limited growth", "375 °C": "no growth of Ir", "400 to 650 °C": "etching"}, "°C": [100, 150, 200, 250, 300, 350, 400], "Ir in a cycle": [0, 0, 0.4, 0.86, 0.82, 0.57, -1.4], "Ir from the precursor alone, with no sink for its carbon": [0, 0, 0, 0, 0, 0, 0], "Ir from the precursor alone, if its residues can form solids, and its carbon graphite, with no barrier": [0, 0, 0.055, 0.58, 4.2, 26, 120], "C left in broken ligands by its first dose": [14, 13, 12, 9.1, 7.1, 5.4, 4.2], "at_175_°C_where_the_cycles_give_no_growth": {"left_on_each_nm2": {"O*": 9.8, "CH3C(O)O*": 5.8, "IrO3*": 0.26}, "most_limiting_step": "CH3C(O)O* → CH2C(O)O* + H*, in the dose and purge of H2O2. Its barrier on the bare face is 1.42 eV. Made ten times faster both ways, it raises the growth a few cycles later from 0.11 to 0.55, the most of 34 tried that pile up no residue. Over the last 20 of 200 more cycles the mean growth is 0.55 with that haste, and 0.11 without."}}, "RPBE": {"outcomes": {"50 to 75 °C": "no growth of Ir", "100 to 650 °C": "etching"}, "°C": [100, 150, 200, 250, 300, 350, 400], "Ir in a cycle": [-0.36, -2.2, -8.8, -26, -62, -120, -220], "Ir from the precursor alone, with no sink for its carbon": [0, 0, 0, 0, 0, 0, 0], "Ir from the precursor alone, if its residues can form solids, and its carbon graphite, with no barrier": [0, 0, 0, 0, 0, 0, 0], "C left in broken ligands by its first dose": [0, 0, 0, 0, 0, 0, 0], "at_75_°C_where_the_cycles_give_no_growth": {"left_on_each_nm2": {"O*": 7.4, "IrO2*": 0.25}}}, "rev-vdW-DF2, if every adsorbate crowds every other": {"50 to 250 °C": "no growth of Ir, with solid C favoured", "275 to 300 °C": "no growth of Ir, with solid IrO2 favoured", "325 to 350 °C": "etching, with solid IrO2 favoured", "375 to 650 °C": "etching"}}, "one_simulated_cycle": {"about": "Cycle 3 of rev-vdW-DF2's simulation at 275 °C, on each nm². Only the largest amounts are given.", "doses": [{"dose": "Ir(acac)3", "gases_given_off_less_taken_up": {"CO2(g)": 5.9, "H2(g)": 3.5, "H2O(g)": 2.5, "Ir(acac)3(g)": -0.79, "CO(g)": 0.085}, "left_after_its_purge": {"CH*": 4.5, "C*": 1.3, "O*": 0.57}}, {"dose": "H2O2", "gases_given_off_less_taken_up": {"H2O(g)": 30, "H2O2(g)": -28, "CO2(g)": 5.8, "O2(g)": 2.2, "H2(g)": 0.017}, "left_after_its_purge": {"O*": 10}}]}, "simulated_window_up_to_400_°C": {"rev-vdW-DF2": "200 to 325 °C", "r²SCAN+rVV10": "175 to 400 °C", "optB88-vdW": "250 to 350 °C", "RPBE": "none", "agreement": "The functionals disagree on whether there is one.", "rev-vdW-DF2, if every adsorbate crowds every other": "none", "rev-vdW-DF2, if the steps whose tops weren't found have no barrier": "200 to 325 °C", "what the precursor's own deposition leaves of each window if its carbon can also become graphite with no barrier": {"rev-vdW-DF2": "200 to 225 °C", "r²SCAN+rVV10": "175 to 250 °C", "optB88-vdW": "none"}, "caveat": "Within rev-vdW-DF2's window, a long dose of the precursor by itself favours solid C. It might go on decomposing on that solid, which the model can't show, so a real window may end far lower.", "solids_within_a_cycle": "At 275 °C rev-vdW-DF2 favours solid C after Ir(acac)3, by 0.81 eV an atom; and IrO2 after H2O2, by 0.48 eV an atom. The model keeps such atoms on top, for another dose to remove, so a real film may be less pure, or that solid.", "self-limited growth, without the window's other conditions": {"rev-vdW-DF2": "150 to 325 °C", "r²SCAN+rVV10": "125 to 400 °C", "optB88-vdW": "200 to 350 °C", "RPBE": "none"}}}